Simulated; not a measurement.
{"formula": "Y4PdAl12", "space_group": "Im-3m", "property": "Bader charges", "method": {"name": "r²SCAN, with Bader's analysis of the density", "program": "our DFT code", "known_error": "In our tests on over 100 crystals, our DFT code's and VASP's mean charges of an element differed by 0.01 e in the median, and by about 0.3 e at most, in perchlorates, where our DFT code's match a calculation with all the electrons."}, "notes": ["Sites are numbered by element in the order of the structure's list, and are given only where an element's atoms differ by 0.05 e or more.", "A Bader charge is not an oxidation state: in a salt it's usually smaller, and in an alloy it also counts how the atoms share the space.", "Our own script averages the atoms' charges, and gives any maximum of the density on a bond between two like atoms of a non-metal or metalloid to those atoms.", "Electrons between the atoms, as in an electride, count as an atom's unless the density has a maximum there."], "structure": {"cell": {"a": 8.625}, "sites": [["Y", "8c", 0.25, 0.25, 0.25], ["Pd", "2a", 0, 0, 0], ["Al", "12d", 0.25, 0, 0.5], ["Al", "12e", 0.2925, 0, 0]], "relaxed_in": "r²SCAN", "starting_structure": "a calculated one from the Alexandria database"}, "values": {"mean_charges_e": {"Y": 1.38, "Pd": -2.94, "Al": -0.22}, "charges_of_unlike_sites_e": {"Al1": -0.34, "Al2": -0.09}, "mean_basin_volumes_Å3": {"Y": 16.0, "Pd": 31.6, "Al": 18.8}}, "ground_state": {"method": "r²SCAN", "program": "our DFT code", "energy_above_hull_meV_per_atom": 7, "magnetic_order": "none"}, "run_times": {"this_property": ["Our DFT code, r²SCAN single point with Bader charges (17 atoms, 7×7×7 k-mesh): 28 s on 4 vCPUs (AMD EPYC)."]}}